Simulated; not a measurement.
{"formula": "InGaP2", "space_group": "I-42d", "property": "core-level binding energy in X-ray photoemission", "of": {"line": "Ga 2p3/2"}, "method": {"name": "HSE06 without the valence electrons' spin–orbit coupling, with a core electron taken out of one atom in a supercell of 64 atoms, and the valence electrons relaxed (ΔSCF)", "program": "dft", "known_error": "In our tests without moments, this calculation in HSE06 put 15 measured lines of elements past Ti too low by 0.4 to 2.8 eV, so only differences between one element's crystals should be set against measurements."}, "notes": ["The hole leaves the supercell charged. The DFT code adds 0.19 eV for its periodic images, with the electrons' permittivity of 9.5 to 9.7 that it gives in r²SCAN.", "Counted from the valence band's top, an energy tells as much of that top as of the atom's charge, and a spectrum that is counted from the Fermi level would lie higher.", "The energies are the calculation's own, with no measured line to set their scale. In the supercell, the DFT code's search for a lower state of the electrons was off. Satellites, vibrations and surfaces are left out.", "The remaining notes are on the crystal's structure and ground state.", "The gap in r²SCAN is typically 20 to 30% too narrow, by our tests."], "caution": "The crystal's structure or ground state is in some doubt; see the notes after the results.", "structure": {"cell": {"a": 5.69, "c": 11.279}, "sites": [["In", "4a", 0, 0, 0], ["Ga", "4b", 0, 0, 0.5], ["P", "8d", 0.2771, 0.25, 0.125]], "relaxed_in": "r²SCAN", "starting_structure": "a calculated one from the Alexandria database"}, "values": {"binding_energy_from_the_valence_band_top_eV": 1113.43, "counted_from": "the valence band's top"}, "ground_state": {"method": "r²SCAN", "program": "dft", "energy_above_hull_meV_per_atom": 12, "magnetic_order": "none"}, "notes_on_the_results": {"notes": ["The same calculation in plain r²SCAN gives 1119.09 eV. Part of that difference is the core's own, and alike in all of the element's crystals.", "The remaining notes are on the crystal's structure and ground state.", "Learned potentials relaxed some other structures of this formula and put them higher, and DFT didn't calculate them, so one may still be lower."]}, "run_times": {"this_property": ["HSE06 single point (8 atoms, 72 k-points): 13 s on 16 vCPUs (AMD EPYC).", "r²SCAN DFPT permittivity and Born charges with their ground state (8 atoms, 5×5×5 k-mesh, 7×7×7 k-mesh for the density and further k-points of its own for the field's response): 20 s on 16 vCPUs (AMD EPYC).", "pydefect, image-charge correction: 1 s on 4 vCPUs (Intel Xeon).", "HSE06 ΔSCF core-level binding energy from a ground state and a spin-polarised core-hole run (64 atoms, 9 k-points): 32 min on 32 vCPUs (AMD EPYC).", "r²SCAN single point (8 atoms, 72 k-points): 8 s on 4 vCPUs (AMD EPYC).", "r²SCAN ΔSCF core-level binding energy from a ground state and a spin-polarised core-hole run (64 atoms, 9 k-points): 89 s on 16 vCPUs (AMD EPYC).", "Together these used 17 vCPU-hours."]}}